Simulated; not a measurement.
{"formula": "Y4Te5Se", "space_group": "C2/m", "property": "plasma frequency and Fermi velocity", "method": {"name": "r²SCAN+rVV10", "program": "The DFT code and BoltzTraP2 26.3.1", "known_error": "In our tests on 28 metals, its plasma frequencies missed the measured ones by 13% in the median and were mostly too high, most of all in the magnets Fe and FeSn, at 1.7 and 2.6 times the measured."}, "notes": ["BoltzTraP2 interpolated the bands from 457 irreducible k-points. The sums over the Fermi surface are at 300 K, without spin–orbit coupling. The plasma frequency is Drude's, unscreened. All electrons are taken to have one mean free path λ, which isn't calculated. Correlations that make electrons heavier are left out."], "caution": "Some of these results are doubtful; see the notes after them.", "values": {"plasma_frequency_eV": 0.47, "rms_fermi_velocity_1e5_m_per_s": 2.21, "resistivity_times_mean_free_path_1e-16_ohm_m2": 532, "lowest_plasma_frequency_eV": 0.33, "highest_plasma_frequency_eV": 0.53, "resistivity_times_mean_free_path_along_best_axis_1e-16_ohm_m2": 427, "resistivity_times_mean_free_path_along_worst_axis_1e-16_ohm_m2": 956}, "structure": {"cell": {"a": 18.716, "b": 4.279, "c": 8.593, "beta": 104.28}, "sites": [["Y", "4i", 0.1702, 0, 0.5988], ["Y", "4i", 0.4963, 0, 0.2487], ["Te", "2a", 0, 0, 0], ["Te", "4i", 0.334, 0, 0.1595], ["Te", "4i", 0.3371, 0, 0.664], ["Se", "2c", 0, 0, 0.5]], "relaxed_in": "r²SCAN+rVV10", "starting_structure": "a calculated one from the Alexandria database"}, "ground_state": {"method": "r²SCAN+rVV10", "program": "dft", "energy_above_hull_meV_per_atom": 96, "magnetic_order": "none"}, "notes_on_the_results": {"notes": ["The plasma frequency is 0.53 eV along b, 0.51 at 5° from c and 0.33 at 5° from the normal to the bc plane, with a root mean square of 0.47. On their own k-mesh, these sums have 0.057 states per eV and atom at the Fermi level.", "The resistivity times λ is 427 × 10⁻¹⁶ Ω m² along b, 445 at 5° from c and 956 at 5° from the normal to the bc plane, with a harmonic mean of 532.", "In this method it has few carriers, whose number rests on a slight overlap of the bands, so these figures are only rough.", "The remaining notes are on the crystal's structure and ground state.", "The ground state's bands, in r²SCAN+rVV10, touch or overlap only slightly, and that functional can close a real gap.", "Spin–orbit coupling takes the ground state's density of states at the Fermi level from 0.06 to 0.10 per eV per atom."]}, "run_times": {"this_property": ["r²SCAN+rVV10 single point with band energies, 5 runs (10 atoms, 135 k-points): from 11 s (bands at 69 k-points) to 26 s (bands at 457 k-points) on 16 vCPUs (AMD EPYC), summing to 98 s.", "BoltzTraP2, band interpolation and Boltzmann transport, 3 runs (10 atoms, 4 bands): from 2 s (69 irreducible k-points) to 3 s (457 irreducible k-points) on 4 vCPUs (AMD EPYC), summing to 7 s.", "Together these used 27 vCPU-minutes."]}}